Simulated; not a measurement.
{"material": "amorphous Fe₇₇B₁₃Nb₁₀", "nominal_atomic_percent": {"B": 13.0, "Fe": 77.0, "Nb": 10.0}, "how_its_cells_were_made": "The learned potential PET-OMat-S 1.0 cooled 4 melts of about 100 atoms (starting temperature 2900 to 3200 K) at 79 to 89 K/ps, with its pressure corrected to DFT's, to 45% of their starting temperature, and then to 300 K in a few ps. VASP, in r²SCAN at one k-point, with collinear spin from a ferromagnetic start, then relaxed each glass's atoms and volume at 0 K. So fast a quench leaves more disorder than a real glass has, and the composition may really crystallise or unmix.", "cell": "Number 2 of 4. One cell's values scatter about the glass's.", "atoms_in_the_cell": {"B": 14, "Fe": 79, "Nb": 10}, "structure": {"method": "A learned potential's quench, relaxed in r²SCAN by VASP.", "cubic_cell_side_angstrom": 10.622, "positions_angstrom": {"B": [[7.75, 9.64, 2.58], [5.78, 8.55, 5.04], [0.14, 9.06, 4.4], [2.32, 4.19, 0.28], [9.04, 0.69, 0.62], [9.69, 7.06, 7.86], [5.1, 0.8, 4.54], [9.56, 4.63, 10.23], [3.73, 5.12, 3.46], [3.08, 6.65, 5.95], [5.62, 5.8, 7.07], [4.0, 1.54, 9.96], [2.43, 7.56, 7.21], [9.76, 1.89, 1.8]], "Fe": [[6.53, 6.69, 5.28], [6.29, 1.99, 9.64], [2.24, 8.19, 0.45], [4.98, 8.1, 0.36], [1.02, 7.61, 8.87], [3.35, 8.78, 2.51], [0.23, 9.95, 8.32], [1.07, 2.58, 4.99], [5.47, 3.89, 7.85], [8.28, 5.96, 3.64], [9.55, 1.55, 4.08], [10.52, 6.85, 4.16], [1.76, 10.26, 3.81], [5.35, 6.2, 9.14], [4.57, 4.97, 5.51], [3.06, 3.21, 6.59], [8.67, 8.81, 8.51], [3.62, 3.09, 4.12], [3.07, 1.05, 5.43], [9.33, 6.59, 9.75], [0.65, 8.49, 2.51], [8.74, 8.57, 4.25], [3.57, 8.15, 8.99], [4.07, 6.44, 1.93], [5.27, 10.34, 6.43], [0.89, 4.02, 7.17], [7.64, 1.22, 2.16], [4.72, 7.7, 6.72], [9.3, 4.92, 7.77], [4.3, 3.82, 1.8], [0.33, 1.19, 10.57], [7.67, 2.6, 7.84], [9.73, 10.38, 2.41], [2.68, 2.1, 0.8], [5.25, 2.36, 6.01], [2.07, 4.23, 2.34], [7.38, 1.7, 5.27], [6.6, 3.46, 1.24], [5.57, 10.28, 2.49], [8.01, 3.36, 3.35], [8.85, 7.83, 1.8], [10.07, 3.0, 8.94], [1.99, 8.1, 4.98], [8.84, 6.65, 5.98], [10.34, 8.58, 6.42], [9.92, 4.58, 5.27], [2.37, 2.98, 9.17], [1.65, 10.41, 1.39], [6.91, 10.2, 4.41], [3.18, 5.99, 10.44], [6.12, 8.53, 8.59], [7.39, 6.54, 7.92], [4.02, 1.53, 7.9], [2.03, 6.6, 2.88], [9.55, 2.52, 6.41], [4.12, 9.56, 4.54], [4.88, 10.39, 9.17], [8.88, 0.12, 6.56], [7.34, 7.39, 10.45], [0.43, 3.45, 0.57], [1.09, 1.79, 2.67], [9.0, 0.76, 9.09], [4.57, 3.77, 10.06], [5.87, 5.67, 0.73], [5.81, 2.4, 3.45], [8.26, 5.37, 1.3], [3.93, 10.27, 0.67], [3.58, 0.99, 2.85], [7.39, 8.75, 6.42], [5.93, 5.05, 3.29], [5.22, 1.6, 1.04], [7.4, 4.55, 9.6], [0.86, 5.11, 9.31], [0.7, 6.38, 6.74], [2.34, 0.14, 9.58], [4.23, 7.05, 4.27], [0.41, 0.18, 5.57], [8.62, 2.75, 0.24], [6.94, 0.22, 7.98]], "Nb": [[7.25, 4.33, 5.81], [1.1, 1.5, 7.58], [2.69, 9.77, 7.08], [0.44, 6.25, 0.96], [7.11, 9.99, 0.22], [3.19, 5.47, 7.84], [10.17, 9.15, 0.02], [6.35, 7.75, 2.7], [10.29, 4.1, 2.88], [1.89, 5.07, 4.91]]}}, "density": {"method": "The volume that VASP's r²SCAN gave after the learned potential's quench.", "known_error": "Against 31 measured amorphous metals it was 3% high on average, and its root-mean-square error in a change was 9%.", "g_per_cm3": 7.61}}